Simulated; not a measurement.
{"formula": "C8H11FeO5", "space_group": "P2_1/m", "property": "Bader charges", "method": {"name": "r²SCAN+rVV10, with Bader's analysis of the density", "program": "our DFT code", "known_error": "In our tests on over 100 crystals, our DFT code's and VASP's mean charges of an element differed by 0.01 e in the median, and by about 0.3 e at most, in perchlorates, where our DFT code's match a calculation with all the electrons."}, "notes": ["Sites are numbered by element in the order of the structure's list, and are given only where an element's atoms differ by 0.05 e or more.", "A Bader charge is not an oxidation state: in a salt it's usually smaller, and in an alloy it also counts how the atoms share the space.", "Our own script averages the atoms' charges, and gives any maximum of the density on a bond between two like atoms of a non-metal or metalloid to those atoms.", "The remaining notes are on the crystal's structure and ground state.", "Without a U, the gap in r²SCAN+rVV10 of a compound with moments on an open d shell can be several times too narrow.", "r²SCAN+rVV10 can choose the wrong magnetic order, or give one to a crystal that really has none."], "structure": {"cell": {"a": 7.713, "b": 6.885, "c": 8.499, "beta": 107.2}, "sites": [["Fe", "2a", 0, 0, 0], ["H", "2e", 0.1698, 0.25, 0.1923], ["H", "2e", 0.4381, 0.25, 0.0583], ["H", "2e", 0.5813, 0.25, 0.5515], ["H", "4f", 0.1499, 0.5622, 0.6033], ["H", "4f", 0.2853, 0.0625, 0.503], ["H", "4f", 0.4283, 0.0619, 0.8083], ["H", "4f", 0.4345, 0.0585, 0.2928], ["C", "2e", 0.5629, 0.25, 0.1626], ["C", "2e", 0.713, 0.25, 0.5246], ["C", "2e", 0.7165, 0.25, 0.0845], ["C", "2e", 0.8484, 0.25, 0.6953], ["C", "4f", 0.28, 0.5672, 0.5755], ["C", "4f", 0.436, 0.5665, 0.7355], ["O", "2e", 0.1169, 0.25, 0.0742], ["O", "4f", 0.1024, 0.5877, 0.2371], ["O", "4f", 0.227, 0.5873, 0.9485]], "relaxed_in": "r²SCAN+rVV10", "starting_structure": "a measured one from the Crystallography Open Database"}, "values": {"mean_charges_e": {"Fe": 1.96, "H": 0.07, "C": 0.44, "O": -1.25}, "charges_of_unlike_sites_e": {"H1": 0.59, "H2": 0.08, "H3": 0.02, "H4": 0.02, "H5": 0.0, "H6": 0.03, "H7": -0.01, "C1": 0.01, "C2": 0.02, "C3": 1.68, "C4": 1.69, "C5": 0.02, "C6": 0.03, "O1": -1.19, "O2": -1.26, "O3": -1.25}, "mean_basin_volumes_Å3": {"Fe": 7.5, "H": 6.3, "C": 7.1, "O": 14.9}}, "ground_state": {"method": "r²SCAN+rVV10", "program": "our DFT code", "energy_above_hull_meV_per_atom": 104, "magnetic_order": "antiferromagnetic"}, "notes_on_the_results": {"notes": ["The basins leave out 3% of the cell, where the density is under 0.001 electrons per bohr³."]}, "run_times": {"this_property": ["Our DFT code, r²SCAN+rVV10 single point with Bader charges (50 atoms, 96 k-points, spin-polarised): 83 s on 16 vCPUs (AMD EPYC)."]}}